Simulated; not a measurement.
{"formula": "Ag2Ga4Al3", "space_group": "C2/m", "property": "electric field gradients and quadrupole couplings", "method": {"name": "r²SCAN", "program": "dft", "known_error": "In our tests on 74 crystals, 83 quadrupole couplings of various elements lay typically 10% from the measured ones, and within 25% four times in five, though small ones can be far off."}, "notes": ["The gradients are for atoms at rest. Vzz is the tensor's principal value of largest size. A coupling is the size of eQVzz/h, for the isotope's tabulated quadrupole moment Q (Stone, IAEA, INDC(NDS)-0833, 2021). A site's number counts its element's sites in the structure's order."], "caution": "Some of these results are doubtful; see the notes after them.", "values": {"sites": {"Ag": {"Vzz_1e21_V_per_m2": 5.32, "asymmetry": 0.41}, "Ga1": {"Vzz_1e21_V_per_m2": 6.62, "asymmetry": 0.96, "isotope": "69Ga", "quadrupole_coupling_size_MHz": 27.4, "highest_NQR_line_MHz": 15.7}, "Ga2": {"Vzz_1e21_V_per_m2": -6.27, "asymmetry": 0.34, "isotope": "69Ga", "quadrupole_coupling_size_MHz": 25.9, "highest_NQR_line_MHz": 13.2}, "Al1": {"Vzz_1e21_V_per_m2": -0.89, "asymmetry": 0.89, "Vzz_axis": "at 33° to its shortest bond (to Ag)", "isotope": "27Al", "quadrupole_coupling_size_MHz": 3.16, "highest_NQR_line_MHz": 0.851}, "Al2": {"Vzz_1e21_V_per_m2": 0.68, "asymmetry": 0.6, "Vzz_axis": "at 56° to its shortest bond (to Ga)", "isotope": "27Al", "quadrupole_coupling_size_MHz": 2.43, "highest_NQR_line_MHz": 0.687}}}, "structure": {"cell": {"a": 18.768, "b": 2.849, "c": 6.809, "beta": 118.08}, "sites": [["Ag", "4i", 0.3735, 0, 0.6863], ["Ga", "4i", 0.2035, 0, 0.692], ["Ga", "4i", 0.4633, 0, 0.2913], ["Al", "2a", 0, 0, 0], ["Al", "4i", 0.1635, 0, 0.0202]], "relaxed_in": "r²SCAN", "starting_structure": "a calculated one from the Alexandria database"}, "ground_state": {"method": "r²SCAN", "program": "dft", "energy_above_hull_meV_per_atom": 79, "magnetic_order": "none"}, "notes_on_the_results": {"notes": ["By Löwdin's projections, Al1's p orbital along the axis of Vzz holds 0.89 electrons, and the two across it 0.69 each on average; Al2's p orbital along the axis of Vzz holds 0.65 electrons, and the two across it 0.72 each on average. These counts move charge from anions to cations, so they compare only between sites with like neighbours, and to about 0.03 electron. In our tests such counts followed large changes of a gradient, but not always those of about 10%.", "At Ag, Ga1 and Ga2, a coarser mesh of k-points may change the gradient by up to a quarter, or by 0.04 × 10²¹ V/m² where it is small.", "Where the asymmetry is near 1, Vzz's sign and axis say little.", "The remaining notes are on the crystal's structure and ground state.", "The crystal's relaxation moved far from the starting structure."]}, "run_times": {"this_property": ["r²SCAN single point with electric field gradients, 2 runs (9 atoms): 22 s (1,440 k-points) and 49 s (2,940 k-points) on 16 vCPUs (Intel Xeon).", "r²SCAN single point (9 atoms, 648 k-points): 22 s on 16 vCPUs (Intel Xeon).", "Together these used 25 vCPU-minutes."]}}